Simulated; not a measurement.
{"formula": "K3Y2CrSe6", "space_group": "C2/m", "property": "effective masses", "method": {"name": "r²SCAN+rVV10 without spin–orbit coupling or phonons, as the bare bands' conductivity masses, averaged over each edge's carriers at 300 K", "program": "The DFT code and BoltzTraP2 26.3.1"}, "notes": ["A carrier's mass is the harmonic mean over directions.", "The distance to the next band is the least at one k-point, among the states within 0.1 eV of the edge.", "A density-of-states mass is that of one band with both spins which would hold as many carriers.", "The moments are held in their order, which a real crystal may have lost at 300 K. Another order, even of nearly the same energy, can halve or double a heavy mass.", "Coordinates of k are in the reciprocal axes of the conventional cell.", "The remaining notes are on the crystal's structure and ground state.", "Without a U, the gap in r²SCAN+rVV10 of a compound with moments on an open d shell can be several times too narrow.", "r²SCAN+rVV10 can choose the wrong magnetic order, or give one to a crystal that really has none."], "caution": "Some of these results are doubtful; see the notes after them.", "values": {"electron_mass_mₑ": 3.6, "electron_masses_by_direction_mₑ": {"along b": 3.0, "at 7° from a": 3.1, "at 7° from the normal to the ab plane": 5.7}, "electron_density_of_states_mass_mₑ": 3.4, "effective_density_of_conduction_states_at_300_K_per_cm3": 1.6e+20, "conduction_bottom_at": "near k = (0.46, 0, −0.45)", "distance_to_the_next_conduction_band_of_its_spin_eV": 0.0, "distance_to_the_conduction_bottom_of_the_other_spin_eV": 0.57, "hole_mass_mₑ": 0.88, "hole_masses_by_direction_mₑ": {"at 2° from a": 0.6, "along b": 0.68, "at 2° from the normal to the ab plane": 3.8}, "hole_density_of_states_mass_mₑ": 1.0, "effective_density_of_valence_states_at_300_K_per_cm3": 2.6e+19, "valence_top_at": "Γ", "distance_to_the_next_valence_band_of_its_spin_eV": 0.0, "distance_to_the_valence_top_of_the_other_spin_eV": 0.05}, "structure": {"cell": {"a": 7.024, "b": 12.171, "c": 7.893, "beta": 107.38}, "sites": [["K", "2a", 0, 0, 0], ["K", "4g", 0, 0.3274, 0], ["Y", "4h", 0, 0.166, 0.5], ["Cr", "2d", 0, 0.5, 0.5], ["Se", "4i", 0.2584, 0, 0.7009], ["Se", "8j", 0.221, 0.3453, 0.699]], "relaxed_in": "r²SCAN+rVV10", "starting_structure": "a calculated one from the Alexandria database"}, "ground_state": {"method": "r²SCAN+rVV10", "program": "dft", "energy_above_hull_meV_per_atom": 43, "magnetic_order": "ferromagnetic", "kind_of_order_is_decided_in_this_method": false}, "notes_on_the_results": {"notes": ["The remaining notes are on the crystal's structure and ground state.", "The magnetic order is undecided, since the lowest states are too close to rank with confidence.", "The gap depends on the order: in r²SCAN+rVV10 and on the same k-points, another state, with opposed spins and no net moment, has a gap that is 0.07 eV wider."], "on_the_method": {"known_error": "We have no test on magnets or on bands as narrow as its electrons', whose masses depend strongly on the functional, and whose real carriers often hop as small polarons."}}, "run_times": {"this_property": ["r²SCAN+rVV10 single point with band energies, 7 runs (12 atoms, 160 k-points, spin-polarised): from 24 s (bands at 55 k-points) to 90 s (bands at 320 k-points) on 16 vCPUs (Intel Xeon), summing to 6.2 min.", "BoltzTraP2, band interpolation and Boltzmann transport (12 atoms, 8 bands, 688 irreducible k-points): 26 s on 4 vCPUs (AMD EPYC).", "Together these used 1.7 vCPU-hours."]}}